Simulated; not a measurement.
{"material": "amorphous Y₂O₃", "defect": "interstitial F", "method": "These results are calculated by density functional theory, in the hybrid HSE06 unless a key names another functional. The film is modelled by 6 periodic cells, with no surface, which were chosen from 12 for a low energy and a wide gap. First the learned potential PET-MAD-S 1.6 quenched them from the melt at about 600 K/ps, with springs to keep hot anions from pairing. r²SCAN then aged each by keeping whichever of over 100 local disturbances lowered it, and r²SCAN+rVV10 relaxed it to zero stress. Plain r²SCAN then relaxed its atoms once more. Each site is a random hollow of a cell. The film only relaxes about the defect, and isn't melted or annealed with it, so an impurity that was there during growth may be bonded otherwise. The search can move the defect by a bond or more, and to another place at each charge. Our plane-wave PAW DFT code relaxed each charge at fixed volume and spin, first in r²SCAN (500 eV) from distorted starts and from the neighbouring charges' structures, and then in HSE06 (450 eV) from the best of those, at the k-point (¼, ¼, ¼), with Γ too for the band edges. Spin–orbit coupling and zero-point motion are left out. Charged cells have Kumagai and Oba's correction, and vertical levels that of Gake et al., both in our own code, with the film's dielectric constants from perturbation theory in r²SCAN, at Γ in one to three of its cells.", "known_error": "In our tests, mostly on vacancies, H and main-group guests in oxides and nitrides, a site's thermodynamic level in HSE06 moved by 0.05 eV in VASP at the same structures (root mean square), by 0.2 in a cell four times as large, and by 0.2 with 60% more starts, which moved a mean of six sites by 0.1. Most hardly moved, and a few by 1 eV or more. Those starts moved HSE06's vertical levels by 0.4 eV, and formation energies in both HSE06 and r²SCAN by 0.2, apart from two sites in Si₃N₄. Where we compared them, HSE06's gaps of such cells lay from about 1.5 eV under measured ones (SiO₂ and AlN) to about 1 over (Nb₂O₅), so whether a level near an edge is in a real film's gap isn't settled.", "check_against_measurements": "In HSE06, eleven vertical levels in amorphous oxides were 0.9 eV from measured absorption, photoemission and detrapping energies (root mean square), which misses our bar of 0.6, though an absorption also has the attraction that these leave out. The error in a change was 1.2 eV, against 2.1 for predicting none. HSE06's thermodynamic levels in two silicate glasses failed against redox potentials in melts: under 80% of pairs were in order, and changes were worse than predicting none. A melt compensates each charge and these cells don't, and the errors follow the defect's charge, by about 1 eV for each unit.", "definitions": "A level is the Fermi level at which two relaxed charges are equal in energy, whatever barrier lies between them. A vertical level keeps the atoms of its first charge, and has no attraction between electron and hole. Each method's edges are its own highest filled and lowest empty levels of the same cell with nothing added. They can be tail states, and they and the film's own traps can lie on the miscoordinated atoms that a fast quench leaves. U is the level at which a charge gains an electron less that at which it loses one. It is given only at sites where every carrier is on or beside the defect, so its mean needn't be the difference of the mean levels. A carrier counts as spread if under about half of it lies in a sphere of 15 atoms' volume. So small a cell can't hold a shallow, hydrogen-like state. A state with no unpaired electron is spin-restricted. Each method has its own state of each charge, which is the lowest that it found, except that one with a spread carrier has to be 0.7 eV lower to count, and one with a carrier trapped elsewhere 0.5 eV. Charges that weren't tried can be lower, as the film itself can trap further carriers. A bond is any contact within 0.45 Å of the covalent radii's sum that no third atom bridges at over 80°. Formation energies have the Fermi level at the method's own valence edge, and exchange atoms with F₂ molecules. They leave out what the glass itself gained, where undoing the defect shows a gain. An atom's spin or share is that in its Voronoi cell.", "charges_tried": ["0", "−1"], "site": "2 of 6", "place_angstrom": [1.33, 2.26, 9.28], "the_host_cells_atoms_by_number_of_bonds_in_r2scan": {"O": {"3": 4, "4": 47, "5": 11, "6": 1}, "Y": {"5": 3, "6": 27, "7": 12}}, "structure_before_relaxing_made_from_the_r2scan_host": {"lattice_angstrom": [[11.455, 0.092, 0.089], [0.092, 11.572, -0.126], [0.09, -0.124, 11.455]], "positions_angstrom": {"O1": [4.15, 7.59, 1.45], "O2": [3.32, 0.15, 6.39], "O3": [8.5, 4.75, 6.51], "O4": [3.83, 10.41, 1.2], "O5": [8.92, -0.12, 9.25], "O6": [6.04, 8.79, 7.03], "O7": [9.26, 0.54, 0.74], "O8": [3.21, 8.21, 4.24], "O9": [7.37, 13.41, 3.68], "O10": [1.26, 9.61, 11.35], "O11": [6.5, 11.57, 6.21], "O12": [5.16, 11.05, 3.72], "O13": [8.3, 5.73, 9.24], "O14": [3.01, 2.7, 5.67], "O15": [9.29, 10.28, 6.3], "O16": [1.17, 6.9, 1.52], "O17": [6.45, 7.54, 3.89], "O18": [9.6, 9.3, 11.13], "O19": [0.4, 8.62, 5.49], "O20": [8.01, 2.88, 9.54], "O21": [9.29, 7.41, 6.0], "O22": [3.98, 9.68, 9.86], "O23": [5.86, 2.96, 6.08], "O24": [5.26, 3.22, 8.71], "O25": [3.63, 4.9, 2.21], "O26": [6.92, 2.19, 1.05], "O27": [11.32, 3.53, 6.54], "O28": [2.97, 9.13, 7.36], "O29": [8.6, 8.38, 8.49], "O30": [8.04, 9.95, 3.77], "O31": [5.69, 5.8, 7.68], "O32": [11.65, 6.33, 7.05], "O33": [6.07, 7.44, 9.97], "O34": [3.59, 5.32, 4.93], "O35": [9.76, 6.69, 3.42], "O36": [2.46, 3.6, 8.33], "O37": [0.7, 0.8, 0.2], "O38": [7.3, 8.3, 1.05], "O39": [4.67, 4.47, 11.12], "O40": [4.44, 2.32, 3.11], "O41": [-0.59, 4.27, 9.55], "O42": [10.25, 3.59, 0.99], "O43": [6.17, 0.18, 9.04], "O44": [7.22, 5.12, 11.94], "O45": [0.8, 5.19, 4.1], "O46": [1.7, 10.59, 3.31], "O47": [2.89, 6.92, 9.91], "O48": [2.9, 0.8, 9.14], "O49": [0.15, 7.43, 9.55], "O50": [6.61, 10.89, 0.46], "O51": [6.46, 4.93, 3.2], "O52": [9.55, 3.8, 3.85], "O53": [9.9, 0.8, 3.59], "O54": [0.5, 0.48, 5.97], "O55": [8.9, 1.73, 6.65], "O56": [0.16, 10.06, 8.44], "O57": [1.88, 4.11, 11.0], "O58": [9.65, 6.49, 0.62], "O59": [10.59, 9.57, 2.28], "O60": [4.03, 1.57, 0.29], "O61": [0.95, 2.18, 3.07], "O62": [2.92, 6.2, 7.37], "O63": [-0.2, 1.56, 8.88], "Y64": [9.75, 3.48, 7.99], "Y65": [6.03, 9.42, 4.78], "Y66": [4.6, 6.49, 3.45], "Y67": [7.4, 3.78, 4.8], "Y68": [0.33, 2.67, 10.79], "Y69": [7.76, 6.56, 2.3], "Y70": [6.23, 4.97, 9.73], "Y71": [1.9, -1.37, 5.56], "Y72": [1.86, 8.81, 9.34], "Y73": [5.47, 3.79, 1.54], "Y74": [1.27, 5.49, 8.82], "Y75": [7.63, 10.21, 7.83], "Y76": [5.14, 0.53, 1.92], "Y77": [10.67, 8.26, 7.6], "Y78": [8.28, 7.58, 10.51], "Y79": [7.5, 0.82, 10.76], "Y80": [4.35, 10.89, 8.0], "Y81": [6.79, 1.95, 7.79], "Y82": [10.51, 11.75, 7.42], "Y83": [4.1, 4.32, 6.89], "Y84": [-0.35, 5.28, 2.22], "Y85": [9.95, 8.81, 4.38], "Y86": [8.99, 4.65, -0.48], "Y87": [1.83, 1.78, 7.3], "Y88": [1.93, 6.74, 5.53], "Y89": [11.24, 8.05, 11.92], "Y90": [11.06, 2.31, 4.8], "Y91": [4.47, 7.55, 8.27], "Y92": [2.95, 5.94, 0.39], "Y93": [11.67, 0.2, 2.39], "Y94": [2.51, 8.91, 2.22], "Y95": [10.78, 11.05, 10.46], "Y96": [3.64, 2.83, 10.08], "Y97": [8.29, 11.86, 4.87], "Y98": [7.64, 6.74, 7.28], "Y99": [2.63, 3.6, 3.69], "Y100": [5.28, 8.99, 0.15], "Y101": [8.83, 2.24, 2.2], "Y102": [10.34, 5.51, 5.44], "Y103": [4.73, 1.3, 5.06], "Y104": [2.81, -0.21, 11.18], "Y105": [8.48, 10.14, 1.53], "F106": [1.33, 2.26, 9.28]}}, "gap_in_hse06_ev": 5.22, "gap_in_r2scan_ev": 4.22, "levels": [{"charges": "0/−1", "above_valence_edge_in_hse06_ev": 1.34, "below_conduction_edge_in_hse06_ev": 3.88, "above_valence_edge_in_r2scan_ev": 0.74, "notes_on_hse06": ["Here the spin changes on the atoms beside the F, and hardly on the F itself."]}], "vertical_levels": [{"from_charge": "0", "to_charge": "−1", "above_valence_edge_in_hse06_ev": 3.15, "below_conduction_edge_in_hse06_ev": 2.07}], "gained_by_the_glass_itself_in_r2scan_ev": 0.02, "states_in_hse06": [{"charge": "0", "unpaired_electrons": 1, "carriers": "on or beside the defect", "lowest_of_the_charges_tried_at_fermi_levels": "below 1.34 eV", "formation_energy_in_hse06_ev": -1.78, "formation_energy_in_r2scan_ev": -2.17, "bonds_of_the_added_F": "Y at 2.31, Y at 2.45, Y at 2.45, Y at 2.50 Å", "atoms_with_most_spin": [{"atom": "O63", "spin": 0.7, "from_the_added_atom_angstrom": 2.7, "bonds": "Y at 2.28, Y at 2.28, Y at 2.47, Y at 2.56 Å"}, {"atom": "O7", "spin": 0.26, "from_the_added_atom_angstrom": 4.1, "bonds": "Y at 2.24, Y at 2.26, Y at 2.37, Y at 2.65, Y at 2.68 Å"}], "unpaired_electrons_tried_in_either_method": [1], "starts": {"HSE06": 1, "r²SCAN": 25}, "largest_force_ev_per_angstrom": 0.041, "relaxed_positions_of_atoms_that_moved_over_0.15_angstrom": {"O3": [8.36, 4.92, 6.4], "O7": [9.41, 0.45, 1.07], "O8": [3.08, 8.05, 4.21], "O15": [9.34, 10.45, 6.32], "O19": [0.38, 8.49, 5.56], "O20": [7.86, 3.01, 9.38], "O21": [9.17, 7.59, 5.99], "O26": [7.33, 2.67, 0.84], "O27": [11.25, 2.85, 7.01], "O32": [11.39, 6.09, 7.09], "O37": [0.81, 0.82, 0.34], "O41": [-0.67, 4.09, 9.64], "O42": [10.37, 3.79, 1.25], "O44": [7.24, 5.36, 11.81], "O45": [0.67, 5.08, 4.18], "O50": [6.69, 11.06, 0.55], "O52": [9.5, 3.8, 4.03], "O53": [10.02, 0.91, 3.81], "O54": [0.58, 0.33, 6.0], "O55": [8.7, 1.85, 6.69], "O63": [-1.72, 1.71, 10.82], "Y64": [9.52, 3.81, 7.99], "Y68": [0.32, 2.7, 11.06], "Y79": [7.63, 0.93, 10.76], "Y82": [10.51, 11.97, 7.4], "Y84": [-0.33, 5.47, 2.2], "Y86": [8.88, 4.37, -0.34], "Y88": [1.83, 6.61, 5.51], "Y90": [11.15, 2.45, 4.88], "Y98": [7.55, 6.86, 7.31], "Y101": [8.97, 2.29, 2.29], "Y102": [10.11, 5.71, 5.32], "F106": [0.26, 1.19, 9.13]}}, {"charge": "−1", "unpaired_electrons": 0, "lowest_of_the_charges_tried_at_fermi_levels": "above 1.34 eV", "formation_energy_in_hse06_ev": -0.44, "formation_energy_in_r2scan_ev": -1.43, "correction_included_in_hse06_ev": 0.03, "bonds_of_the_added_F": "Y at 2.28, Y at 2.35, Y at 2.45, Y at 2.71 Å", "unpaired_electrons_tried_in_either_method": [0], "starts": {"HSE06": 1, "r²SCAN": 10}, "largest_force_ev_per_angstrom": 0.016, "relaxed_positions_of_atoms_that_moved_over_0.15_angstrom": {"O2": [3.45, 0.03, 6.36], "O3": [8.37, 4.92, 6.45], "O7": [9.5, 0.27, 1.24], "O8": [3.06, 8.07, 4.21], "O15": [9.39, 10.46, 6.34], "O19": [0.39, 8.46, 5.59], "O20": [7.76, 3.07, 9.33], "O21": [9.15, 7.61, 6.04], "O24": [5.12, 3.23, 8.65], "O27": [11.24, 2.75, 6.95], "O32": [11.41, 6.11, 7.1], "O35": [9.7, 6.85, 3.47], "O42": [10.45, 3.89, 1.33], "O45": [0.64, 5.01, 4.25], "O52": [9.48, 3.94, 4.01], "O53": [10.06, 1.04, 3.83], "O54": [0.66, 0.2, 6.11], "O55": [8.68, 1.85, 6.77], "O63": [-1.98, 2.09, 11.1], "Y64": [9.51, 3.73, 7.97], "Y65": [6.17, 9.5, 4.79], "Y68": [0.21, 2.67, 11.07], "Y79": [7.64, 0.99, 10.73], "Y82": [10.56, 11.98, 7.42], "Y84": [-0.32, 5.49, 2.29], "Y85": [10.0, 8.95, 4.44], "Y87": [1.94, 1.65, 7.24], "Y88": [1.83, 6.59, 5.54], "Y90": [11.16, 2.66, 4.77], "Y97": [8.37, 12.0, 4.9], "Y98": [7.54, 6.88, 7.36], "Y102": [10.08, 5.76, 5.37], "F106": [0.14, 1.23, 9.22]}}]}